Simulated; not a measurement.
{"formula": "TeO3", "space_group": "Pnma", "property": "electric field gradients and quadrupole couplings", "method": {"name": "r²SCAN", "program": "dft", "known_error": "In our tests on 74 crystals, 83 quadrupole couplings of various elements lay typically 10% from the measured ones, and within 25% four times in five, though small ones can be far off."}, "notes": ["The gradients are for atoms at rest. Vzz is the tensor's principal value of largest size. A coupling is the size of eQVzz/h, for the isotope's tabulated quadrupole moment Q (Stone, IAEA, INDC(NDS)-0833, 2021). A site's number counts its element's sites in the structure's order.", "Spin–orbit coupling is left out, which can move the gradients at and beside Te. In our tests it moved some heavy elements' by next to nothing, and Bi's in Bi₂Se₃ by over half.", "The remaining notes are on the crystal's structure and ground state.", "The gap in r²SCAN is typically 20 to 30% too narrow, by our tests."], "structure": {"cell": {"a": 5.201, "b": 7.252, "c": 5.006}, "sites": [["Te", "4a", 0, 0, 0], ["O", "4c", 0.0255, 0.25, 0.1231], ["O", "8d", 0.1907, 0.0608, 0.6848]], "relaxed_in": "r²SCAN", "starting_structure": "a calculated one from the Materials Project"}, "values": {"sites": {"Te": {"Vzz_1e21_V_per_m2": -1.87, "asymmetry": 0.32}, "O1": {"Vzz_1e21_V_per_m2": 16.8, "asymmetry": 0.5, "Vzz_axis": "along b", "isotope": "17O", "quadrupole_coupling_size_MHz": 10.4, "highest_NQR_line_MHz": 2.99}, "O2": {"Vzz_1e21_V_per_m2": 16.9, "asymmetry": 0.46, "Vzz_axis": "at 19° to its shortest bond (to Te)", "isotope": "17O", "quadrupole_coupling_size_MHz": 10.4, "highest_NQR_line_MHz": 3.01}}}, "ground_state": {"method": "r²SCAN", "program": "dft", "energy_above_hull_meV_per_atom": 17, "magnetic_order": "none"}, "notes_on_the_results": {"notes": ["By Löwdin's projections, O1's p orbital along the axis of Vzz holds 1.42 electrons, and the two across it 1.83 each on average; O2's p orbital along the axis of Vzz holds 1.42 electrons, and the two across it 1.83 each on average. These counts move charge from anions to cations, so they compare only between sites with like neighbours, and to about 0.03 electron. In our tests such counts followed large changes of a gradient, but not always those of about 10%.", "The remaining notes are on the crystal's structure and ground state.", "The crystal lies 17 meV per atom above another structure of this formula, a measured one (COD 7035629) in space group R-3c."]}, "run_times": {"this_property": ["r²SCAN single point with electric field gradients (16 atoms, 200 k-points): 11 s on 4 vCPUs (AMD EPYC).", "r²SCAN single point (16 atoms, 200 k-points): 21 s on 4 vCPUs (AMD EPYC).", "Together these used 2.1 vCPU-minutes."]}}